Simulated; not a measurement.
{"formula": "HfNi15Al4", "space_group": "P4/mmm", "property": "orbital make-up of the electronic states", "method": {"name": "r²SCAN, with Löwdin's projections of the states", "program": "our DFT code", "known_error": "In our tests on 61 crystals, our DFT code and VASP agreed within 0.05 eV on a centre and 1 point on a share nine times in ten, but another choice of orbitals often changes a share by 10 to 60% of itself, and typically moves a centre by 0.1 eV, or by 0.3 for an early metal's d and 0.7 for a metal's p."}, "notes": ["Our DFT code projects the states on free atoms' orbitals, made orthogonal by Löwdin's method, and our own script averages over energy, so counts and shares are approximate.", "A shell's centre is the mean energy of the middle 80% of its filled states, over all its element's atoms, and its marks are the means around their 10% and 90% points. Its count includes its share of the bonds, so a formally empty shell has one too.", "Energies are from the Fermi level, and states are counted down to −12 eV, or −17 for Hf 5d and Al 3p. A shell may have gaps between its marks, so its centre is a mean and needn't be a level. Weight in a distant band can pull a mark far out, and the centre too.", "Densities of states are of both spins, and are converged to about 5%, except beside narrow peaks and in dips. Those at the Fermi level are averaged over about 0.1 eV, so beside a steep edge they take in its tail.", "The rest of the states lies in shells that aren't named, such as most elements' outer s, or in no orbital, as between the atoms. Most metals' empty p shells aren't projected on, so their neighbours' counts and shares take in part of that weight.", "These states are calculated without spin–orbit coupling, which would split Hf 5d.", "The remaining notes are on the crystal's structure and ground state.", "r²SCAN can give a metal moments that are too large, or that the real one lacks, and can choose the wrong order."], "caution": "The crystal's structure or ground state is in some doubt; see the notes after the results.", "values": {"filled_shells": {"Hf 5d": {"electrons_per_atom": 3.3, "centre_eV": -3.26, "lower_mark_eV": -5.1, "upper_mark_eV": -1.1}, "Ni 3d": {"electrons_per_atom": 8.9, "centre_eV": -2.04, "lower_mark_eV": -3.8, "upper_mark_eV": -0.7}, "Al 3p": {"electrons_per_atom": 2.4, "centre_eV": -4.32, "lower_mark_eV": -7.3, "upper_mark_eV": -1.7}}, "states_at_the_fermi_level_per_eV_per_atom": 0.55, "mean_states_per_eV_per_atom_in_ranges_from_the_fermi_level": {"−1.5 to 0 eV": 1.82, "−0.3 to 0 eV": 0.53, "0 to 0.3 eV": 0.56, "0 to 1.5 eV": 0.42}, "shares_at_the_fermi_level_percent": {"Ni 3d": 83, "Al 3p": 4, "Hf 5d": 2, "the rest": 11}, "states_at_the_fermi_level_per_eV_per_atom_of_its_element": {"Hf 5d": 0.17, "Ni 3d": 0.61, "Al 3p": 0.12}}, "structure": {"cell": {"a": 3.576, "c": 17.65}, "sites": [["Hf", "1a", 0, 0, 0], ["Ni", "1c", 0.5, 0.5, 0], ["Ni", "2e", 0, 0.5, 0.5], ["Ni", "2h", 0.5, 0.5, 0.2056], ["Ni", "2h", 0.5, 0.5, 0.4016], ["Ni", "4i", 0, 0.5, 0.1081], ["Ni", "4i", 0, 0.5, 0.3035], ["Al", "2g", 0, 0, 0.2061], ["Al", "2g", 0, 0, 0.4018]], "relaxed_in": "r²SCAN", "starting_structure": "a calculated one from the Alexandria database"}, "ground_state": {"method": "r²SCAN", "program": "our DFT code", "energy_above_hull_meV_per_atom": 7, "magnetic_order": "ferromagnetic", "kind_of_order_is_decided_in_this_method": false}, "notes_on_the_results": {"notes": ["Within 1.5 eV of the Fermi level the density of states, per eV and atom and averaged over about 0.1 eV, is highest (2.98) at −1.30 eV. It stays above half of that from −2.88 to −0.53 eV, which reaches beyond those 1.5 eV. Within 1.5 eV of the Fermi level it is lowest (0.25) at +0.55 eV.", "The remaining notes are on the crystal's structure and ground state.", "The magnetic order is undecided, since the lowest states are too close to rank with confidence."]}, "run_times": {"this_property": ["Our DFT code, r²SCAN single point with density of states (20 atoms, 300 k-points, 1,296-point k-mesh for the density of states, spin-polarised): 2.0 min on 16 vCPUs (AMD EPYC)."]}}